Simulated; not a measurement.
{"formula": "Hf6Pd7Ga16", "space_group": "Fm-3m", "property": "optical response and colour of a metal", "method": {"name": "r²SCAN", "program": "dft", "known_error": "In our tests on 21 metals, its reflectance near 633 nm missed the measured one by 4 percentage points in the median, but by 19 to 28 in copper, TiN and AuAl₂, and in an earlier test by 38 in VN."}, "notes": ["The spectrum is that of independent particles, without local fields or spin–orbit coupling. The free electrons' damping isn't calculated, but taken as 0.1 eV. The transitions between bands are smeared by 0.1 eV, and their lifetimes, which would smooth peaks and dips, are left out.", "A reflectance is a flat surface's at normal incidence, and the colour is that of its mirror reflection in daylight. They and ε are means over polarisations. The film is free-standing and has that mean ε, and the sunlight is AM1.5G. The sphere is far smaller than the wavelength, and a value for a range is a mean over photon energy.", "The lowest plasmon is taken as the first energy at which ε₁ rises through zero with an ε₂ under 2, or under 5 if that zero is sharp. The strongest peak of energy loss can lie far higher. Over 8 eV ε₁ often grazes zero, so the plasmon can be many eV wide, and another zero could have counted. Its energy hasn't been tested against measurement."], "values": {"unscreened_plasma_energy_of_free_electrons_eV": 2.64, "lowest_plasmon_eV": 15.59, "interband_onset_eV": null, "reflectance_percent": {"450 nm": 58, "550 nm": 59, "633 nm": 56, "650 nm": 57}, "permittivity_at_633_nm": {"ε1": 4.1, "ε2": 27}, "interband_ε2": {"0.5 eV": 47, "0.75 eV": 32, "1 eV": 29, "1.25 eV": 35, "1.5 eV": 32, "2 eV": 26, "3 eV": 16, "5 eV": 10}, "colour_CIELAB": {"L*": 80, "a*": -2, "b*": 1, "C*": 2}, "sunlight_absorbed_by_an_opaque_piece_percent": 42, "daylight_through_a_10_nm_film_percent": 16, "absorption_of_a_small_sphere_in_water_um2_per_um3": {"400 to 700 nm": 12, "700 to 1350 nm": 3.5}, "mean_interband_ε2_from_800_to_2500_nm": 34}, "structure": {"cell": {"a": 12.35}, "sites": [["Hf", "24e", 0.3145, 0, 0], ["Pd", "4a", 0, 0, 0], ["Pd", "24d", 0, 0.25, 0.25], ["Ga", "32f", 0.1217, 0.1217, 0.1217], ["Ga", "32f", 0.3394, 0.3394, 0.3394]], "relaxed_in": "r²SCAN", "starting_structure": "a calculated one from the Materials Project"}, "ground_state": {"method": "r²SCAN", "program": "dft", "energy_above_hull_meV_per_atom": 52, "magnetic_order": "none"}, "notes_on_the_results": {"notes": ["The mean ε₁ first rises through zero at 0.58 eV, but with an ε₂ of 44 that is too damped to count as a plasmon. The lowest zero that is sharp, or has little loss, is the plasmon at 15.59 eV.", "The mean ε₂ of the transitions between bands is already over 1 at 0.3 eV, the lowest energy that is looked at, so no onset is given. A clear window, in which it stays under 1 just above the plasmon, is looked for only where the plasmon lies under 5 eV.", "The absorption of a small sphere of it in water has no strong, clear peak between 0.5 and 5 eV, but rises to 49 μm² per μm³ by 5 eV. The sphere's plasmon needs ε₁ near −3.5 and a small ε₂."]}, "run_times": {"this_property": ["r²SCAN single point with independent-particle optics (29 atoms, 5×5×5 k-mesh, 452 bands, k·p interpolation between the k-points): 2.9 min on 4 vCPUs (AMD EPYC)."]}}